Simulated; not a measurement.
{"film": "amorphous InGaZnO₄", "defect": "two H in an oxygen vacancy", "series": "Pairs of H in oxygen vacancies in amorphous InGaZnO₄, from site to site", "method": "Plane-wave PAW DFT in our DFT code, at the one k-point (¼, ¼, ¼) and at the film's own fixed lattice. r²SCAN found the structures, with the middle of a smooth cutoff at 330 eV in the searches and then at 540 eV. HSE06, DD-PBE0 and HISS are single points at those structures, at 510 eV. DD-PBE0 has 1/ε∞ = 0.276 of exact exchange, by the film's calculated ε∞, and HISS is a double range-separated hybrid. An even number of electrons was relaxed without spin, and then tested for a lower magnetic state in r²SCAN, but in the hybrids only at saddles with a narrow gap. \"HSE06, relaxed\" is no single point, but has each structure converged again in HSE06. At each charge DFT relaxed starting structures about the site, and for a full shell that stayed there a learned potential proposed more. The lowest form at the site was taken, which needn't be the lowest in the cell. Where hops were searched, it then settled, step by step, into any lower minimum that it reaches with its electrons kept, either over less than 0.2 eV or, if that minimum is no hop away, by a way no higher than its lowest hop. Values are for the settled form unless they say otherwise. At charge 0 only forms with both H on metals were searched, and others may lie lower. At +2, which was searched less widely, the pair is H₂, or one H on metal with a hydroxyl near it. A formation energy has the Fermi level at the conduction edge, counts O from ½O₂ and H from ½H₂ at rest, and has Kumagai and Oba's correction for a charge's images. A level (q/q′) is the Fermi level at which those charges tie. Levels are counted from the same method's conduction edge in the perfect cell, with its atoms at rest, so a negative one is in the gap and a positive one in the band. That edge is at Γ, from a 2×2×2 mesh. Electrons that spread over more than a quarter of the atoms are the band's, and give no value. Atoms' shares and charges, lengths and harmonic wavenumbers are r²SCAN's. A free energy adds the ideal gas and three modes for each atom that comes or goes, and no other change in the film's vibrations or edges. To see whether the glass itself had relaxed, each full shell's form was undone, with any missing O put back in the best of up to 25 holes. A form one hop away wasn't, and may include such a gain. It's the end of one of the lowest few hops, and others may end lower. In, Ga and Zn count as bonded to O within 2.65, 2.35 and 2.5 Å, and to H within 2.45, 2.2 and 2.25. A bond to O is broken or made if it passes that by 0.15 Å on both sides. Coordinates are in Å from the O, the vacant site, the H or the middle of two H.", "film's_making": "The film is modelled by 8 cubic, periodic and stoichiometric cells of 168 atoms, with no surface and no hydrogen of their own. A learned potential cooled each from a melt, at 10 K/ps from 1,900 to 700 K, at no pressure. r²SCAN relaxed the cells to zero pressure, though a cube keeps a shear stress of about 1 GPa, and aged them: it put a vacancy (neutral, and +2) or a proton at each O, or a hydride beside each metal atom, relaxed, undid that and relaxed again, and kept any form that was over 0.04 eV lower with no O–O or metal–metal bond. A wider search can still find lower ones. A sputtered or ALD film isn't made so, and its structure may differ.", "known_errors": "At 34 sites r²SCAN's search was repeated with twice the effort and another seed. Of their 60 forms, 49 kept their energy within 0.05 eV. Seven came out lower, by up to 0.4 eV (about 30% of r²SCAN's gap), and four higher, by up to 0.75. Forms in five compositions were relaxed again in cells eight times as large, in r²SCAN at the lower cutoff and with no new search. Some bare vacancies then gave their electrons to the band, and fell by 0.4 to 1.5 eV (30% of r²SCAN's gap or more), so the small cell can hold forms that a film wouldn't. They were all three neutral ones whose filled level lay within 0.3 eV of the conduction edge, three of 13 from there to 0.7, and seven of nine at +1 within 0.6, but none of 13 deeper forms. With electrons kept at the defect, 39 levels moved by 0.05 eV (root mean square; 4% of that gap), and 81 formation energies by 0.06, but 20 others, in which more than five atoms move over 0.5 Å, by 0.18 (15%). At the same structures, 16 r²SCAN levels differed in VASP by 0.04 eV, and 40 formation energies by 0.07 (root mean squares; 3 and 5% of the gap). From each method's conduction edge, 29 levels lay on average 0.57 eV higher in r²SCAN than in the RPA with G₀W₀'s edge, and 0.40 higher in HSE06 (19 and 14% of G₀W₀'s gap). DD-PBE0's and HISS's differed from the RPA's by 2 and 5% of it (root mean squares), though their gaps are 17% wider.", "lab_check": "We found no measured thermodynamic level or formation energy of this defect in an amorphous film, so those and their trends with composition are unchecked. HSE06's gap of amorphous InGaZnO₄ is 21% under measured ones, and DD-PBE0's and HISS's are 8 to 9% over.", "cell": {"atoms": "In24 Ga24 Zn24 O96", "side_Å": 12.84, "film's_density_g/cm³": 5.84}, "site": "cell 5, site 92 (In3Ga), an O that was chosen at random, apart from its cell's others", "that_O_in_the_perfect_film": {"its_metals_(and_how_many_O_each_has)": "Ga at 1.83 Å (4 O), In at 2.11 Å (6 O), In at 2.18 Å (6 O), In at 2.27 Å (6 O)", "Bader_charge_e": -1.32, "electron's_potential_energy_over_the_mean_at_O_eV": -0.35}, "cell's_gap_eV": {"r²SCAN": 1.36, "HSE06": 2.48, "DD-PBE0": 3.43, "HISS": 3.39, "HSE06, relaxed": 2.52}, "calculated_static_permittivity_in_the_correction": 13.1, "charges": [{"charge": "+2", "starting_structures": "31, of which 1 went to another place or bonding", "hydrogen_is": "one H on metal and a hydroxyl", "hydrogen": [{"nearest_O_Å": 2.649, "its_metals": "In at 1.94 Å (5 O), In at 2.23 Å (5 O)", "other_H_Å": 3.556, "Bader_charge_e": -0.51}, {"nearest_O_Å": 0.993, "next_O_Å": 1.77, "between_those_O_Å": 2.66, "nearest_O's_metals": "Ga at 1.87 Å (4 O), In at 2.27 Å (5 O)", "other_H_Å": 3.556, "Bader_charge_e": 0.63}], "from_the_chosen_site_Å": 1.85, "film's_change": {"furthest_move": "O by 0.94 Å", "move_over_0.5_Å": "2 O, 1 In and 1 Zn", "bonds_broken": "2 In–O, 1 Ga–O and 3 Zn–O", "bonds_made": "1 In–O and 2 Ga–O"}, "atoms_within_3.5_Å_xyz": "O 0.01 -0.52 1.04; In -1.60 0.35 -0.30; H 0.22 1.49 -0.95; H -0.22 -1.49 0.95; O 1.09 -1.19 -1.64; Ga 0.38 0.26 2.70; O -1.56 2.08 1.08; In 0.36 2.89 0.39; O 1.34 1.73 1.98; O -1.13 -2.73 0.09; Zn 2.29 -1.88 -0.16; O -2.08 -0.99 -1.93; Ga 1.45 0.32 -2.62; Zn -0.60 -2.41 -1.85; O -2.99 -0.34 1.14; O -2.52 1.77 -1.60", "H's_wavenumbers_cm⁻¹": [3198, 1154, 970, 938, 774, 741], "formation_energy_eV": {"r²SCAN": 2.72, "HSE06": 2.95, "DD-PBE0": 3.79, "HISS": 4.05, "HSE06, relaxed": 3.01}, "of_which_the_images'_correction_in_r²SCAN_eV": 0.33, "to_add_for_a_free_energy_eV": {"for its O, against 0.2 bar of O₂": {"100 °C": -0.4}, "note": "Those two gases can't be in equilibrium together. In H₂, water sets a far lower potential for O, which wasn't calculated."}}, {"charge": "+1", "starting_structures": "2, of which 1 trapped their charge elsewhere in the film and 1 gave electrons to the conduction band", "no_form": "r²SCAN found none here, and the hybrids weren't tried."}, {"charge": "0", "starting_structures": "39", "hydrogen_is": "two H on metals", "hydrogen": [{"nearest_O_Å": 2.482, "its_metals": "Ga at 1.67 Å (3 O), Zn at 1.69 Å (3 O)", "other_H_Å": 2.269, "Bader_charge_e": -0.47}, {"nearest_O_Å": 2.444, "its_metals": "Ga at 1.77 Å (3 O), In at 2.06 Å (5 O), In at 2.07 Å (5 O)", "other_H_Å": 2.269, "Bader_charge_e": -0.52}], "from_the_chosen_site_Å": 1.11, "film's_change": {"furthest_move": "Zn by 0.98 Å", "move_over_0.5_Å": "1 Zn, 1 O and 1 In", "bonds_broken": "1 Zn–O", "bonds_made": "1 In–O"}, "atoms_within_3.5_Å_xyz": "H 1.06 -0.36 0.15; H -1.06 0.36 -0.15; Ga 0.14 -0.36 -1.23; In -0.79 1.93 1.17; Zn 1.66 -0.27 1.73; O -0.04 -2.22 -1.07; O -0.88 -1.66 1.78; O 1.52 0.64 -2.10; In -2.56 -0.76 0.70; O 1.18 2.51 0.28; O 0.29 0.73 2.69; O -1.05 0.38 -2.60; Zn 0.70 -2.78 0.86; Ga 1.52 2.46 -1.61; O -2.56 1.10 2.02", "H's_wavenumbers_cm⁻¹": [1891, 1347, 945, 907, 758, 547], "formation_energy_eV": {"r²SCAN": 4.66, "HSE06": 4.58, "DD-PBE0": 4.61, "HISS": 4.86, "HSE06, relaxed": 4.58}, "a_lower_form_one_hop_away": {"hop": "H moves among the metals", "barrier_in_r²SCAN_eV": 0.82, "formation_energy_eV": {"r²SCAN": 4.45, "HSE06": 4.38, "DD-PBE0": 4.41, "HISS": 4.68, "HSE06, relaxed": 4.38}}, "to_add_for_a_free_energy_eV": {"for its O, against 0.2 bar of O₂": {"100 °C": -0.4}, "for its H, against 0.05 bar of H₂": {"100 °C": 0.63}, "note": "Those two gases can't be in equilibrium together. In H₂, water sets a far lower potential for O, which wasn't calculated."}}], "level_(+2/0)_from_the_conduction_edge_eV": {"r²SCAN": 0.97, "HSE06": 0.82, "DD-PBE0": 0.41, "HISS": 0.41, "HSE06, relaxed": 0.78}, "that_level_with_the_lower_forms_one_hop_away_eV": {"r²SCAN": 0.86, "HSE06": 0.72, "DD-PBE0": 0.31, "HISS": 0.31, "HSE06, relaxed": 0.68}, "stable_charge_at_the_conduction_edge,_before_any_hop": {"r²SCAN": "+2", "HSE06": "+2", "DD-PBE0": "+2", "HISS": "+2", "HSE06, relaxed": "+2"}, "those_methods_agree_on_it": true, "formation_energy_of_this_site's_vacancy_with_no_H,_before_any_settling_elsewhere,_by_charge_eV": {"+2": {"r²SCAN": 4.07, "HSE06": 4.34, "DD-PBE0": 5.21, "HISS": 5.55, "HSE06, relaxed": 4.41}, "0": {"r²SCAN": 3.95, "HSE06": 3.73, "DD-PBE0": 3.8, "HISS": 4.24, "HSE06, relaxed": 3.73}}, "energy_of_filling_it_from_H₂,_for_each_H,_with_electrons_at_the_conduction_edge_eV": {"from charge 0 to 0": {"r²SCAN": 0.35, "HSE06": 0.42, "DD-PBE0": 0.4, "HISS": 0.31, "HSE06, relaxed": 0.42}, "from charge +2 to 0": {"r²SCAN": 0.3, "HSE06": 0.12, "DD-PBE0": -0.3, "HISS": -0.34, "HSE06, relaxed": 0.09}}, "repeats": [{"method": "Exact exchange with RPA correlation in our DFT code, on r²SCAN's orbitals, with a screening cutoff of 200 eV and at the same k-point and structures. The program warns of so coarse a mesh, but in one InGaZnO₄ cell a 2×2×2 one moved a level and two barriers by under 0.01 eV (about 1% of a barrier). The gap and the edge are G₀W₀'s, on r²SCAN, with a 2×2×2 mesh and a screening cutoff of 100 eV, and the images' correction is r²SCAN's.", "cell's_gap_eV": 2.97, "level_(+2/0)_from_the_conduction_edge_eV": 0.39}], "note_on_the_runs": "A run of rough relaxations has up to four, with the time of all and the steps of the longest.", "run_times": ["rough r²SCAN relaxations of a search, in our DFT code, 11 runs (168 to 169 atoms): 52 to 612 s each on 4 vCPUs (AMD EPYC).", "relaxations with a learned potential, and not DFT, 2 runs (169 atoms): 5 to 6 s each on one shared H100.", "rough r²SCAN relaxations of a search, in our DFT code, 18 runs (168 to 169 atoms): 52 to 596 s each on 8 vCPUs (AMD EPYC).", "r²SCAN relaxation and single point, in our DFT code, 3 runs (168 to 169 atoms): 206 to 331 s each on 8 vCPUs (AMD EPYC, Intel Xeon).", "single points in HSE06, DD-PBE0, HISS, with the search for lower states, in our DFT code, 3 runs (168 to 169 atoms): 37 to 46 s each on one H200.", "HSE06 relaxation and single point, in our DFT code, 3 runs (168 to 169 atoms): 19 to 22 s each on one H200.", "r²SCAN force constants by finite differences, in our DFT code, 3 runs (168 to 169 atoms): 182 to 704 s each on 8 vCPUs (AMD EPYC).", "the molecule O₂ in each method, in our DFT code (2 atoms): 231 s on 8 vCPUs (AMD EPYC).", "the molecule H₂ in each method, in our DFT code (2 atoms): 114 s on 8 vCPUs (AMD EPYC).", "single point with r²SCAN, then GW, in our DFT code (168 atoms): 38 s on one H200.", "single point with r²SCAN, then the RPA, in our DFT code, 2 runs (169 atoms): 84 to 85 s each on one H200.", "r²SCAN relaxation and single point, in our DFT code (168 atoms): 12 s on one H200.", "single points in r²SCAN, HSE06, DD-PBE0, HISS, with the search for lower states, in our DFT code (168 atoms): 130 s on one H100.", "single points in HSE06, with the search for lower states, in our DFT code (168 atoms): 35 s on one H200."]}